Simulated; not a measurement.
{"formula": "Ba2GdInTe5", "space_group": "Cmc2_1", "property": "relaxed structure and ground state", "method": {"name": "PBE+D3", "program": "dft", "in_general": "The crystal is relaxed with density functional theory in a plane-wave PAW code, using PBE+D3, with spin. That is PBE, a GGA functional, with the D3(BJ) correction for dispersion forces. DFT starts from a learned potential's guess (PET-MAD or PET-OMat) where that lies near the starting structure, and from the starting structure too where the guess goes far. A few collinear magnetic orders are tried wherever a moment survives, and the relaxation keeps the starting symmetry unless such an order lowers it. All this is at 0 K, for perfectly ordered crystals, without zero-point energy, spin–orbit coupling or a Hubbard U.", "caveats": ["Spin–orbit coupling, which is left out, may narrow this gap. In our tests on 257 tellurides, pooled over methods from PBE and r²SCAN to hybrids and G₀W₀, it took 0.2 eV off the gap in the median, and up to 0.6."]}, "values": {"volume_Å3_per_atom": 35.41, "density_g_per_cm3": 6.17, "formation_energy_eV_per_atom": -1.323, "band_gap_eV": 0.68, "least_direct_gap_eV": 0.68, "magnetic_order": "antiferromagnetic", "net_spin_moment_μB_per_formula_unit": 0.0, "largest_atomic_spin_moment_μB": 6.91}, "structure": {"cell": {"a": 4.54, "b": 20.042, "c": 14.008}, "sites": [["Ba", "4a", 0, 0.1192, 0], ["Ba", "4a", 0, 0.1297, 0.3664], ["Gd", "4a", 0, 0.2083, 0.6667], ["In", "4a", 0, 0.4448, 0.2471], ["Te", "4a", 0, 0.0477, 0.6267], ["Te", "4a", 0, 0.2929, 0.0202], ["Te", "4a", 0, 0.3094, 0.3225], ["Te", "4a", 0, 0.3583, 0.6814], ["Te", "4a", 0, 0.4952, 0.9239]], "relaxed_in": "PBE+D3", "starting_structure": "a measured one from the Crystallography Open Database", "before_relaxation": {"space_group": "Cmc2_1", "cell": {"a": 4.501, "b": 20.064, "c": 14.078}, "sites": [["Ba", "4a", 0, 0.1191, 0], ["Ba", "4a", 0, 0.1308, 0.3674], ["Gd", "4a", 0, 0.2091, 0.6648], ["In", "4a", 0, 0.4442, 0.2483], ["Te", "4a", 0, 0.0499, 0.631], ["Te", "4a", 0, 0.292, 0.0218], ["Te", "4a", 0, 0.3097, 0.3166], ["Te", "4a", 0, 0.3562, 0.6818], ["Te", "4a", 0, 0.4959, 0.9207]]}}, "measured": ["The calculation began from the structure of COD 4330903 (Yin et al., Inorganic Chemistry, 2012, doi:10.1021/ic301655e)."], "notes_on_the_results": {"notes": ["Relaxed Ba₂GdInTe₅: space group Cmc2_1, 18 atoms in the primitive cell, 35.41 Å³ per atom, 6.17 g/cm³", "Neighbours: Ba1 and Ba2 have 8 Te at 3.44 to 4.00 Å. Gd has 6 Te at 3.01 to 3.27 Å [GdTe₆ octahedron, angles 83 to 96°]. In has 4 Te (1 at 2.75, 2 at 2.83 and 1 at 2.91 Å) [InTe₄, with angles of 95, 105, 107 and 121°]. Te1 has 2 In at 2.83 Å (107° apart), 1 Gd at 3.27 Å and 2 Ba at 3.79 and 4.00 Å. Te2 has 2 Gd at 3.06 Å (96° apart) and 3 Ba at 3.49 Å. Te3 has 1 In at 2.91 Å, 2 Gd at 3.17 Å and 3 Ba (1 at 3.65 and 2 at 3.66 Å). Te4 has 1 Gd at 3.01 Å and 4 Ba (2 at 3.44 and 2 at 3.45 Å). Te5 has 1 In at 2.75 Å and 4 Ba (2 at 3.47 and 2 at 3.53 Å). The shortest Gd–In distance is 3.98 Å.", "Formation energy: −1.323 eV per atom, from bcc Ba (space group Im-3m), hcp Gd (space group P6_3/mmc, antiferromagnetic in PBE+D3, unlike the real metal), fcc In (space group Fm-3m, not its usual form) and trigonal Te (space group P3_121).", "Magnetism: antiferromagnetic, with no net moment. Spins are opposed in all of the Gd–Gd pairs at 4.54 Å. The spins form (110) layers 1.9 to 2.6 Å apart, two up and two down. The moments within atomic spheres, whose radii are about 0.4 of each atom's shortest bond and so grow with it, are Gd ±6.91 μB.", "This is the lowest state found from seven collinear starts. On the structure relaxed from parallel spins, rougher runs with fewer k-points give the states these energies in meV per Gd, by the share of Gd–Gd pairs that are opposed: this order (all at 4.54 Å, half at 7.55 Å and half at 10.27 Å), −2.4; none at 4.54 Å, all at 7.55 Å and all at 10.27 Å, −0.4; none at 4.54 Å, all at 7.55 Å and none at 10.27 Å, −0.4; none at 4.54 Å, half at 7.55 Å and all at 10.27 Å, −0.3; parallel, 0. With the full k-points, and relaxed only where that promised a gain, this state lies 2.2 meV per Gd below parallel spins. Relaxing this order promised next to no gain, so its structure is the one to which the parallel start relaxed. The list leaves out further states, from −0.2 up.", "Band gap (PBE+D3): 0.68 eV, direct. That is in the zone of the magnetic cell, which is twice as large as the crystal's primitive cell and folds its bands. Spin–orbit coupling, which is left out, may narrow this gap. In our tests on 257 tellurides, pooled over methods from PBE and r²SCAN to hybrids and G₀W₀, it took 0.2 eV off the gap in the median, and up to 0.6."]}, "run_times": {"this_calculation": ["The learned potential PET-OMat, first guess at the structure, which DFT may not use (18 atoms): 18 s on 4 vCPUs (AMD EPYC).", "PBE+D3 single point, 7 runs (spin-polarised): from 20 s (18 atoms, 20 k-points, light settings) to 87 s (18 atoms, 20 k-points) on 4 vCPUs (AMD EPYC), summing to 4.4 min.", "PBE+D3 single point, 4 runs (spin-polarised): from 12 s (36 atoms, 12 k-points, light settings) to 61 s (18 atoms, 80 k-points) on 16 vCPUs (AMD EPYC), summing to 2.0 min.", "PBE+D3 relaxation, 4 runs (spin-polarised): from 24 s (18 atoms, 81 k-points, 2 steps) to 1.8 min (36 atoms, 40 k-points, 2 steps) on 16 vCPUs, summing to 4.1 min.", "PBE+D3 single point with band energies, 2 runs (36 atoms, 40 k-points, spin-polarised): 1.8 min (bands at 5 k-points) and 2.6 min (bands at 63 k-points) on 16 vCPUs.", "s-dftd3, D3 dispersion energies at several volumes (18 atoms): 2 s on 4 vCPUs (AMD EPYC).", "Together these used 3.1 vCPU-hours."]}}